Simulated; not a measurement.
{"material": "amorphous Zr₀.₇Y₀.₃O₁.₈₅ on Si", "family": "amorphous insulators on silicon, germanium and other cubic channels", "design": {"channel": "Si", "host": "Zr", "guest": "Y", "share": 0.3, "nitrogen": 0}, "what": "one periodic stack of amorphous Zr₀.₇Y₀.₃O₁.₈₅ and Si(001), with two interfaces", "formula": "Y12Zr28O90Si88", "method": "A stack is periodic, with two abrupt interfaces on Si(001), and has no native oxide, interlayer, hydrogen or fixed charge. The insulator has just enough extra anions to take the electrons of the faces' cut bonds. The insulator was melted and quenched between the faces by the learned potential PET-MAD, with every mass set to 25 u, under restraints that keep the channel whole, its back bonds free of anions, the anions apart and the film unpolarised. Then r²SCAN relaxed it for up to about eight steps at one k-point, with the channel's inner planes held, and lined up the two sides by the potentials at their atoms. The insulator's edges are medians over 6 cells of the glass alone, which PET-MAD quenched and r²SCAN relaxed. They are from PBE0 with 1/ε∞ of exact exchange, in one snapshot of PET-MAD's zero-point and 300 K vibrations. The channel's edges are HSE06's at r²SCAN's lattice, with the valence edge raised as spin–orbit coupling raises r²SCAN's. The code is our DFT code, but for the channel's lattice and spin–orbit shift and the glass's ε∞, which are VASP's.", "check_against_measurements": {"summary": "This method failed its check, against internal photoemission from one group on 12 channels and photoemission from seven groups on silicon. Between channels, a change in the insulator's conduction edge over the channel's valence edge was 0.68 eV off (root mean square), where 0.5 was allowed and predicting no change gives 0.70. A change of insulator was 0.69 eV off for electrons, against 0.64, and 0.87 for holes, against 0.92. Without silica, both were about twice as far off as predicting no change. Against internal photoemission, the conduction edges of insulators other than silica lay 0.5 eV too low on silicon, on average, and 0.5 eV too high on germanium. Barriers for holes were 0.7 eV too high on average, and Al₂O₃'s and HfO₂'s on silicon 0.9 to 2.3 eV too high. Nine of the alloy channels weren't compared, SiGe among them. The channel's gap, which the barrier for electrons subtracts, is unchecked, as are the density, the permittivity and the bonds.", "properties": {}}, "caveats": ["The potential feels no long-range field, and it sets where the ions near the interface end up, and so the interface's dipole. Melting eight pairs again in r²SCAN moved their mean barriers by up to 0.7 eV, and the standard errors leave that out.", "A stack has a gap if r²SCAN gives it over 0.3 eV at its one k-point. The others are averaged in, and the mean is unsound if they are the majority.", "By our own rule, a cell is partly crystallised if its cations' strongest Bragg peak is over half a perfect crystal's. Glassy ones have 0.15 to 0.4 of it, and some lie between.", "The hybrid's gaps of these glasses can miss those of real films by about 2 eV either way. Silica's is 9.9 eV against a measured 8.9 (Afanas'ev and Stesmans, 2000)."], "why_null": "On silicon, melts by this potential put the conduction edges of Al₂O₃, AlN and ZrO₂ 0.9 to 1.7 eV below those from internal photoemission, so such melts' barriers are left null where the cations are mostly Al or mostly Zr.", "against_photoemission": "This very pair wasn't compared. In the check's ZrO₂ on Si, the insulator's conduction edge over the channel's valence edge is 0.57 eV below the median of 3 series of measurements (whose values span 1.0 eV), and the barrier for holes is 0.30 eV above the median of 3 series of measurements (whose values span 0.6 eV). This design may miss by another amount.", "this_stack": {"electron_barrier_ev": null, "hole_barrier_ev": null, "r2scan_gap_at_one_k_point_ev": 1.21}, "mean_of_all_stacks": {"electron_barrier_ev": null, "hole_barrier_ev": null, "percent_with_a_gap": 90.0}, "partly_crystallised": false, "strongest_bragg_peak_of_the_cations": 0.304, "mean_atom_of_the_channel_faces": {"bonds_to_insulator_anions": 2.0, "bonds_to_insulator_cations": 0.0, "bonds_along_the_face": 0.0, "share_with_under_four_bonds": 0.0}, "largest_force_left_ev_angstrom": 0.207, "quench_ps": 13.8, "structure_from_learned_potential": {"lattice_angstrom": [[10.88, 0.0, 0.0], [0.0, 10.88, 0.0], [0.0, 0.0, 30.234]], "sites_fractional": [["Si", 0.9974, 0.968, 0.454], ["Si", 0.2857, 0.261, 0.4536], ["Si", 0.9666, 0.4772, 0.4566], ["Si", 0.2764, 0.7685, 0.4479], ["Si", 0.4813, 0.9822, 0.4472], ["Si", 0.7672, 0.2637, 0.4442], ["Si", 0.4718, 0.4881, 0.4494], ["Si", 0.7859, 0.7612, 0.4568], ["Si", 0.126, 0.372, 0.4135], ["Si", 0.379, 0.1259, 0.4024], ["Si", 0.1278, 0.8694, 0.4041], ["Si", 0.3701, 0.6214, 0.4018], ["Si", 0.6233, 0.3816, 0.4054], ["Si", 0.8855, 0.1163, 0.4076], ["Si", 0.6351, 0.8688, 0.4106], ["Si", 0.8778, 0.6216, 0.4065], ["Si", 0.0051, 0.2495, 0.363], ["Si", 0.2488, 0.0009, 0.3596], ["Si", 0.0004, 0.7461, 0.3601], ["Si", 0.2411, 0.4947, 0.3612], ["Si", 0.5033, 0.2532, 0.3593], ["Si", 0.7518, 0.9975, 0.3623], ["Si", 0.505, 0.7505, 0.3616], ["Si", 0.7496, 0.5033, 0.3602], ["Si", 0.125, 0.125, 0.3149], ["Si", 0.375, 0.375, 0.3149], ["Si", 0.125, 0.625, 0.3149], ["Si", 0.375, 0.875, 0.3149], ["Si", 0.625, 0.125, 0.3149], ["Si", 0.875, 0.375, 0.3149], ["Si", 0.625, 0.625, 0.3149], ["Si", 0.875, 0.875, 0.3149], ["Si", 0.0, 0.0, 0.2699], ["Si", 0.25, 0.25, 0.2699], ["Si", 0.0, 0.5, 0.2699], ["Si", 0.25, 0.75, 0.2699], ["Si", 0.5, 0.0, 0.2699], ["Si", 0.75, 0.25, 0.2699], ["Si", 0.5, 0.5, 0.2699], ["Si", 0.75, 0.75, 0.2699], ["Si", 0.125, 0.375, 0.2249], ["Si", 0.375, 0.125, 0.2249], ["Si", 0.125, 0.875, 0.2249], ["Si", 0.375, 0.625, 0.2249], ["Si", 0.625, 0.375, 0.2249], ["Si", 0.875, 0.125, 0.2249], ["Si", 0.625, 0.875, 0.2249], ["Si", 0.875, 0.625, 0.2249], ["Si", 0.0, 0.25, 0.1799], ["Si", 0.25, 0.0, 0.1799], ["Si", 0.0, 0.75, 0.1799], ["Si", 0.25, 0.5, 0.1799], ["Si", 0.5, 0.25, 0.1799], ["Si", 0.75, 0.0, 0.1799], ["Si", 0.5, 0.75, 0.1799], ["Si", 0.75, 0.5, 0.1799], ["Si", 0.125, 0.125, 0.1349], ["Si", 0.375, 0.375, 0.1349], ["Si", 0.125, 0.625, 0.1349], ["Si", 0.375, 0.875, 0.1349], ["Si", 0.625, 0.125, 0.1349], ["Si", 0.875, 0.375, 0.1349], ["Si", 0.625, 0.625, 0.1349], ["Si", 0.875, 0.875, 0.1349], ["Si", 0.9978, 0.0029, 0.0899], ["Si", 0.2489, 0.2513, 0.0866], ["Si", 0.0035, 0.4987, 0.0883], ["Si", 0.2486, 0.7504, 0.0914], ["Si", 0.4964, 0.0033, 0.0903], ["Si", 0.7424, 0.2598, 0.0894], ["Si", 0.5008, 0.5013, 0.0882], ["Si", 0.7496, 0.7521, 0.0878], ["Si", 0.129, 0.3784, 0.0386], ["Si", 0.3743, 0.1223, 0.0418], ["Si", 0.127, 0.8777, 0.0472], ["Si", 0.3717, 0.6275, 0.0459], ["Si", 0.6275, 0.389, 0.0389], ["Si", 0.8694, 0.1318, 0.0474], ["Si", 0.6189, 0.8816, 0.0445], ["Si", 0.8827, 0.6296, 0.0436], ["Si", 0.9696, 0.2697, 0.0004], ["Si", 0.2626, 0.973, 0.9983], ["Si", 0.0281, 0.7396, 0.0002], ["Si", 0.2403, 0.5314, 0.9936], ["Si", 0.5138, 0.239, 0.9989], ["Si", 0.7266, 0.0299, 0.0028], ["Si", 0.4737, 0.7713, 0.0019], ["Si", 0.7807, 0.5012, 0.9928], ["O", 0.2994, 0.2266, 0.584], ["O", 0.3351, 0.9095, 0.8171], ["O", 0.7796, 0.7396, 0.5971], ["O", 0.5392, 0.698, 0.9623], ["Y", 0.9789, 0.9924, 0.9193], ["O", 0.931, 0.5571, 0.6177], ["O", 0.7749, 0.2415, 0.6268], ["O", 0.2575, 0.7479, 0.5914], ["O", 0.1807, 0.1157, 0.7556], ["O", 0.9145, 0.8541, 0.8649], ["O", 0.7742, 0.9877, 0.954], ["Zr", 0.7972, 0.9876, 0.8213], ["Zr", 0.5416, 0.1732, 0.8122], ["O", 0.3449, 0.4832, 0.8437], ["Zr", 0.979, 0.8638, 0.7201], ["O", 0.9296, 0.207, 0.5585], ["Y", 0.7264, 0.6507, 0.7783], ["Zr", 0.7534, 0.2441, 0.5503], ["O", 0.8223, 0.0783, 0.8774], ["Y", 0.3169, 0.9331, 0.8972], ["O", 0.3223, 0.804, 0.6797], ["Zr", 0.6419, 0.0855, 0.9104], ["O", 0.4825, 0.0257, 0.9209], ["O", 0.3009, 0.5529, 0.6592], ["Y", 0.0926, 0.8507, 0.8254], ["O", 0.7567, 0.5791, 0.9471], ["O", 0.7456, 0.6099, 0.8604], ["O", 0.2708, 0.9867, 0.5679], ["O", 0.0218, 0.9656, 0.5842], ["O", 0.6024, 0.2433, 0.8762], ["O", 0.622, 0.221, 0.7004], ["O", 0.4801, 0.7888, 0.882], ["O", 0.0799, 0.986, 0.4993], ["O", 0.3767, 0.2119, 0.8439], ["O", 0.9717, 0.5326, 0.5062], ["O", 0.0619, 0.5081, 0.6833], ["O", 0.6901, 0.85, 0.7897], ["Zr", 0.9928, 0.4822, 0.7979], ["Zr", 0.1239, 0.6233, 0.6241], ["O", 0.0321, 0.7077, 0.5668], ["O", 0.4855, 0.3159, 0.6454], ["Zr", 0.4509, 0.5056, 0.7871], ["O", 0.7648, 0.6948, 0.5042], ["O", 0.2996, 0.5027, 0.9449], ["Y", 0.304, 0.9363, 0.7408], ["O", 0.3886, 0.3639, 0.7445], ["O", 0.1366, 0.6412, 0.9852], ["O", 0.0396, 0.6246, 0.8351], ["O", 0.3842, 0.3722, 0.4655], ["Zr", 0.0089, 0.3387, 0.9038], ["Zr", 0.6441, 0.4284, 0.6315], ["O", 0.2453, 0.733, 0.5007], ["O", 0.4804, 0.823, 0.7461], ["O", 0.1912, 0.003, 0.9525], ["O", 0.1413, 0.4448, 0.6019], ["O", 0.4784, 0.0463, 0.6748], ["Zr", 0.5888, 0.647, 0.9018], ["Zr", 0.6997, 0.4077, 0.8563], ["Y", 0.179, 0.2011, 0.8236], ["Zr", 0.1378, 0.8484, 0.5487], ["Y", 0.2073, 0.5847, 0.885], ["Zr", 0.5061, 0.8377, 0.817], ["O", 0.976, 0.0135, 0.6831], ["O", 0.9999, 0.2002, 0.9527], ["O", 0.8273, 0.3531, 0.8939], ["Y", 0.9094, 0.6704, 0.8999], ["O", 0.545, 0.4745, 0.893], ["O", 0.9327, 0.9409, 0.7793], ["O", 0.5441, 0.6482, 0.819], ["Y", 0.7742, 0.2951, 0.7384], ["O", 0.4541, 0.1009, 0.7592], ["O", 0.3812, 0.8728, 0.4566], ["O", 0.5774, 0.5797, 0.7369], ["O", 0.5982, 0.0067, 0.8431], ["O", 0.2658, 0.1871, 0.5002], ["Y", 0.1236, 0.1438, 0.5553], ["Zr", 0.4215, 0.1213, 0.5469], ["Zr", 0.429, 0.2201, 0.7056], ["O", 0.1224, 0.0328, 0.8613], ["O", 0.0239, 0.741, 0.6682], ["Zr", 0.3873, 0.3428, 0.8947], ["O", 0.8003, 0.7741, 0.7113], ["Zr", 0.3999, 0.6598, 0.5415], ["O", 0.8892, 0.869, 0.4669], ["O", 0.747, 0.4403, 0.5722], ["O", 0.5014, 0.0452, 0.4952], ["O", 0.74, 0.0475, 0.5765], ["Zr", 0.1059, 0.1549, 0.696], ["O", 0.9168, 0.597, 0.7492], ["O", 0.2473, 0.2963, 0.6799], ["O", 0.5787, 0.3587, 0.8007], ["O", 0.3959, 0.5024, 0.5724], ["O", 0.869, 0.3631, 0.4627], ["O", 0.1915, 0.7775, 0.8843], ["O", 0.4909, 0.581, 0.4909], ["O", 0.5577, 0.5734, 0.6452], ["Zr", 0.2265, 0.4627, 0.716], ["O", 0.7804, 0.4528, 0.678], ["Zr", 0.3521, 0.9299, 0.6335], ["O", 0.4993, 0.0082, 0.5947], ["Zr", 0.6487, 0.8585, 0.5993], ["O", 0.1397, 0.4095, 0.7707], ["O", 0.8049, 0.4328, 0.7966], ["Zr", 0.613, 0.1337, 0.6327], ["O", 0.4482, 0.283, 0.9539], ["O", 0.015, 0.3224, 0.8371], ["O", 0.6316, 0.1443, 0.9833], ["O", 0.5539, 0.8171, 0.6565], ["O", 0.8796, 0.3852, 0.9839], ["Y", 0.6349, 0.9234, 0.7146], ["Zr", 0.899, 0.0618, 0.6177], ["O", 0.5211, 0.7747, 0.5626], ["Zr", 0.4536, 0.6681, 0.6917], ["O", 0.0514, 0.1833, 0.6286], ["Zr", 0.3167, 0.3889, 0.6139], ["O", 0.9571, 0.269, 0.7081], ["O", 0.2028, 0.3144, 0.8928], ["O", 0.0332, 0.5146, 0.9138], ["O", 0.1343, 0.8323, 0.7525], ["O", 0.3333, 0.5976, 0.745], ["O", 0.7294, 0.1365, 0.7841], ["O", 0.9719, 0.7999, 0.9551], ["O", 0.2434, 0.033, 0.6722], ["O", 0.5683, 0.2277, 0.5715], ["Y", 0.9585, 0.3617, 0.6375], ["O", 0.7055, 0.2106, 0.489], ["Zr", 0.8627, 0.6129, 0.5545], ["Zr", 0.886, 0.6179, 0.6826], ["O", 0.3653, 0.8656, 0.9821], ["O", 0.7318, 0.993, 0.6543]]}, "structure_after_r2scan": {"lattice_angstrom": [[10.88, 0.0, 0.0], [0.0, 10.88, 0.0], [0.0, 0.0, 30.234]], "sites_fractional": [["Si", 0.9871, 0.9671, 0.4523], ["Si", 0.2829, 0.2592, 0.4519], ["Si", 0.9651, 0.4734, 0.4554], ["Si", 0.2699, 0.7689, 0.4472], ["Si", 0.4773, 0.9791, 0.4469], ["Si", 0.7617, 0.2634, 0.4435], ["Si", 0.4699, 0.484, 0.4485], ["Si", 0.7827, 0.755, 0.4554], ["Si", 0.1246, 0.3706, 0.4131], ["Si", 0.378, 0.1239, 0.4021], ["Si", 0.1233, 0.8716, 0.4038], ["Si", 0.3674, 0.6204, 0.4024], ["Si", 0.6211, 0.3814, 0.4044], ["Si", 0.8787, 0.1156, 0.4072], ["Si", 0.6325, 0.8666, 0.4111], ["Si", 0.8779, 0.6192, 0.4058], ["Si", 0.0024, 0.248, 0.3627], ["Si", 0.248, 0.0, 0.3592], ["Si", 0.9995, 0.7453, 0.3596], ["Si", 0.2406, 0.4935, 0.3608], ["Si", 0.5019, 0.2516, 0.3589], ["Si", 0.7488, 0.9947, 0.3618], ["Si", 0.5028, 0.7494, 0.3616], ["Si", 0.7491, 0.5022, 0.3595], ["Si", 0.125, 0.125, 0.3149], ["Si", 0.375, 0.375, 0.3149], ["Si", 0.125, 0.625, 0.3149], ["Si", 0.375, 0.875, 0.3149], ["Si", 0.625, 0.125, 0.3149], ["Si", 0.875, 0.375, 0.3149], ["Si", 0.625, 0.625, 0.3149], ["Si", 0.875, 0.875, 0.3149], ["Si", 0.0, 0.0, 0.2699], ["Si", 0.25, 0.25, 0.2699], ["Si", 0.0, 0.5, 0.2699], ["Si", 0.25, 0.75, 0.2699], ["Si", 0.5, 0.0, 0.2699], ["Si", 0.75, 0.25, 0.2699], ["Si", 0.5, 0.5, 0.2699], ["Si", 0.75, 0.75, 0.2699], ["Si", 0.125, 0.375, 0.2249], ["Si", 0.375, 0.125, 0.2249], ["Si", 0.125, 0.875, 0.2249], ["Si", 0.375, 0.625, 0.2249], ["Si", 0.625, 0.375, 0.2249], ["Si", 0.875, 0.125, 0.2249], ["Si", 0.625, 0.875, 0.2249], ["Si", 0.875, 0.625, 0.2249], ["Si", 0.0, 0.25, 0.1799], ["Si", 0.25, 0.0, 0.1799], ["Si", 0.0, 0.75, 0.1799], ["Si", 0.25, 0.5, 0.1799], ["Si", 0.5, 0.25, 0.1799], ["Si", 0.75, 0.0, 0.1799], ["Si", 0.5, 0.75, 0.1799], ["Si", 0.75, 0.5, 0.1799], ["Si", 0.125, 0.125, 0.1349], ["Si", 0.375, 0.375, 0.1349], ["Si", 0.125, 0.625, 0.1349], ["Si", 0.375, 0.875, 0.1349], ["Si", 0.625, 0.125, 0.1349], ["Si", 0.875, 0.375, 0.1349], ["Si", 0.625, 0.625, 0.1349], ["Si", 0.875, 0.875, 0.1349], ["Si", 0.9986, 0.0016, 0.0905], ["Si", 0.2495, 0.2503, 0.0869], ["Si", 0.0036, 0.498, 0.0883], ["Si", 0.249, 0.7491, 0.0915], ["Si", 0.4969, 0.002, 0.0904], ["Si", 0.7425, 0.2589, 0.0896], ["Si", 0.5013, 0.5007, 0.0885], ["Si", 0.7503, 0.7512, 0.088], ["Si", 0.1281, 0.376, 0.0385], ["Si", 0.3724, 0.1195, 0.042], ["Si", 0.1249, 0.8752, 0.0475], ["Si", 0.3717, 0.6255, 0.0459], ["Si", 0.6268, 0.3866, 0.0389], ["Si", 0.8694, 0.1289, 0.0483], ["Si", 0.6191, 0.8789, 0.0443], ["Si", 0.8819, 0.6275, 0.0435], ["Si", 0.9683, 0.2659, 0.0014], ["Si", 0.261, 0.9697, 0.999], ["Si", 0.0285, 0.7361, 0.0005], ["Si", 0.2391, 0.5291, 0.9945], ["Si", 0.5136, 0.2348, 0.0001], ["Si", 0.7272, 0.028, 0.0037], ["Si", 0.4727, 0.77, 0.0022], ["Si", 0.7807, 0.4967, 0.9937], ["O", 0.2837, 0.2283, 0.5805], ["O", 0.3338, 0.9126, 0.8174], ["O", 0.7711, 0.7353, 0.5918], ["O", 0.5378, 0.6969, 0.9623], ["Y", 0.9783, 0.9888, 0.9199], ["O", 0.9226, 0.5587, 0.6194], ["O", 0.7586, 0.2302, 0.6276], ["O", 0.2311, 0.7629, 0.5945], ["O", 0.1725, 0.1129, 0.7539], ["O", 0.911, 0.8509, 0.865], ["O", 0.7765, 0.9865, 0.9548], ["Zr", 0.7952, 0.9818, 0.8213], ["Zr", 0.5365, 0.1695, 0.8137], ["O", 0.3376, 0.4815, 0.8448], ["Zr", 0.9831, 0.8641, 0.72], ["O", 0.907, 0.1868, 0.5579], ["Y", 0.7258, 0.6422, 0.7821], ["Zr", 0.7363, 0.2456, 0.5511], ["O", 0.8216, 0.0753, 0.8767], ["Y", 0.3146, 0.9361, 0.8972], ["O", 0.3341, 0.8036, 0.6785], ["Zr", 0.6435, 0.0822, 0.9116], ["O", 0.4851, 0.02, 0.9215], ["O", 0.2865, 0.5517, 0.6586], ["Y", 0.0918, 0.8499, 0.8254], ["O", 0.7548, 0.573, 0.9477], ["O", 0.7411, 0.6073, 0.8616], ["O", 0.2519, 0.9872, 0.5627], ["O", 0.0078, 0.9585, 0.5841], ["O", 0.6046, 0.2384, 0.877], ["O", 0.6119, 0.2784, 0.7009], ["O", 0.4699, 0.7844, 0.8825], ["O", 0.0652, 0.9896, 0.4983], ["O", 0.3743, 0.207, 0.8477], ["O", 0.9684, 0.5223, 0.5062], ["O", 0.054, 0.5035, 0.6844], ["O", 0.69, 0.8403, 0.7926], ["Zr", 0.9922, 0.4776, 0.8017], ["Zr", 0.1136, 0.618, 0.6234], ["O", 0.0221, 0.6971, 0.5641], ["O", 0.4705, 0.2948, 0.6402], ["Zr", 0.4451, 0.5032, 0.7887], ["O", 0.7613, 0.6844, 0.5022], ["O", 0.2992, 0.4979, 0.9458], ["Y", 0.3082, 0.9396, 0.7393], ["O", 0.3795, 0.3679, 0.7452], ["O", 0.1381, 0.6402, 0.9838], ["O", 0.04, 0.6244, 0.8368], ["O", 0.3819, 0.3691, 0.4651], ["Zr", 0.0087, 0.3347, 0.9057], ["Zr", 0.6376, 0.4061, 0.6423], ["O", 0.2354, 0.733, 0.5001], ["O", 0.479, 0.8246, 0.7487], ["O", 0.1892, 0.0001, 0.953], ["O", 0.1257, 0.4343, 0.604], ["O", 0.495, 0.0529, 0.6835], ["Zr", 0.5824, 0.6438, 0.9018], ["Zr", 0.6954, 0.4025, 0.8587], ["Y", 0.1791, 0.1971, 0.8234], ["Zr", 0.1143, 0.8472, 0.5465], ["Y", 0.2061, 0.5881, 0.8872], ["Zr", 0.5027, 0.8354, 0.8183], ["O", 0.9716, 0.0109, 0.682], ["O", 0.9977, 0.1949, 0.9537], ["O", 0.8277, 0.3493, 0.894], ["Y", 0.9058, 0.6667, 0.9011], ["O", 0.54, 0.4704, 0.8947], ["O", 0.9312, 0.9406, 0.7792], ["O", 0.5389, 0.6439, 0.821], ["Y", 0.7741, 0.2955, 0.7418], ["O", 0.438, 0.1156, 0.7619], ["O", 0.3791, 0.8679, 0.4575], ["O", 0.5767, 0.5787, 0.7393], ["O", 0.5965, 0.0027, 0.8437], ["O", 0.2571, 0.1847, 0.4981], ["Y", 0.1072, 0.1445, 0.5527], ["Zr", 0.4035, 0.1127, 0.5455], ["Zr", 0.4269, 0.2274, 0.7058], ["O", 0.1199, 0.0317, 0.8612], ["O", 0.0272, 0.7368, 0.6693], ["Zr", 0.3808, 0.3413, 0.8974], ["O", 0.811, 0.7705, 0.7146], ["Zr", 0.3907, 0.6569, 0.5368], ["O", 0.8849, 0.8633, 0.4669], ["O", 0.7432, 0.4279, 0.5773], ["O", 0.4946, 0.0418, 0.4953], ["O", 0.719, 0.0246, 0.5798], ["Zr", 0.1006, 0.1527, 0.6943], ["O", 0.9147, 0.5863, 0.7528], ["O", 0.2438, 0.2946, 0.68], ["O", 0.5729, 0.3558, 0.8027], ["O", 0.3539, 0.5102, 0.5693], ["O", 0.8669, 0.36, 0.4605], ["O", 0.19, 0.7801, 0.8845], ["O", 0.493, 0.5729, 0.4916], ["O", 0.537, 0.5474, 0.6479], ["Zr", 0.2221, 0.4632, 0.7162], ["O", 0.7839, 0.4501, 0.6819], ["Zr", 0.3187, 0.9142, 0.6272], ["O", 0.472, 0.9986, 0.5992], ["Zr", 0.6397, 0.8459, 0.6016], ["O", 0.1337, 0.4096, 0.7706], ["O", 0.8026, 0.427, 0.8001], ["Zr", 0.5982, 0.1174, 0.6315], ["O", 0.4478, 0.2766, 0.9545], ["O", 0.0163, 0.3159, 0.8386], ["O", 0.6318, 0.1413, 0.984], ["O", 0.5792, 0.7909, 0.6629], ["O", 0.8792, 0.3808, 0.9836], ["Y", 0.6429, 0.9101, 0.7168], ["Zr", 0.8848, 0.0572, 0.6178], ["O", 0.4985, 0.7662, 0.5695], ["Zr", 0.4549, 0.6626, 0.693], ["O", 0.0388, 0.1814, 0.6268], ["Zr", 0.305, 0.3845, 0.6131], ["O", 0.9519, 0.2629, 0.7076], ["O", 0.199, 0.3088, 0.8952], ["O", 0.032, 0.5117, 0.9143], ["O", 0.1383, 0.8343, 0.7527], ["O", 0.3305, 0.597, 0.7455], ["O", 0.7194, 0.1261, 0.7807], ["O", 0.9708, 0.796, 0.9552], ["O", 0.2368, 0.0266, 0.67], ["O", 0.5565, 0.2077, 0.5687], ["Y", 0.9475, 0.3597, 0.638], ["O", 0.6959, 0.2184, 0.4887], ["Zr", 0.8548, 0.6018, 0.5538], ["Zr", 0.8897, 0.6116, 0.6865], ["O", 0.3632, 0.8629, 0.9825], ["O", 0.7276, 0.9916, 0.6576]]}, "definitions": "The barrier for holes is the channel's valence edge less the insulator's, and that for electrons is the insulator's conduction edge less the channel's. By our own rule, the glass's valence edge passes over one filled level for every 20 anions, which in oxides usually puts it 0.2 to 0.7 eV under the highest, and with nitrogen can put it further. Its conduction edge passes over up to as many empty levels that are spread over fewer than ten atoms.", "run_times": ["r²SCAN and HSE06 on the channel's crystal in our DFT code (8 atoms): 26 s on 16 vCPUs (Intel Xeon).", "melt, quench and vibrations of the glass with PET-MAD, 6 runs (97 atoms): 1,928 to 1,986 s each on 4 vCPUs (AMD EPYC).", "r²SCAN relaxation of the glass in our DFT code, 6 runs (97 atoms): 87 to 364 s each on 16 vCPUs (AMD EPYC, Intel Xeon).", "levels of the glass in our DFT code, once with HSE06 and twice with dielectric-dependent PBE0, 6 runs (97 atoms): 186 to 723 s each on 16 vCPUs (AMD EPYC, Intel Xeon).", "melt and quench of the insulator on the channel with PET-MAD, 10 runs (218 atoms): 582 to 1,185 s each on 16 vCPUs (AMD EPYC, Intel Xeon).", "r²SCAN relaxation of the stack in our DFT code, 10 runs (218 atoms): 94 to 195 s each on 16 vCPUs (AMD EPYC, Intel Xeon)."]}